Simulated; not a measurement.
{"material": "amorphous SiO₂/largely crystalline HfO₂ with an oxide layer of 75% Zr and 25% Al", "family": "dipole layers between amorphous silica and largely crystalline hafnia", "design": {"dopant": "Zr", "codopant": "Al", "share": 25}, "added_cations_1e14_per_cm2": {"Al": 1.81, "Zr": 5.44}, "method": "Learned potentials made this structure. NEP89 quenched the two films, and PET-MAD relaxed them, and then, with every mass set to 25 u, melted the middle of the stack at 5000 K, held it at 3200 K for 4.5 ps, cooled it to 1400 K in 9 ps and then to 100 K, and relaxed it. r²SCAN at 500 eV (PAW, Γ point, dipole correction) then relaxed it for up to 12 steps, towards 0.12 eV/Å. Atoms tagged 0 stayed where the potentials put them, and those tagged 2 moved as one body. The undoped stacks' and crystalline oxides' values were calculated beforehand in the DFT code, with the same PAW files. A threshold shift is the vacuum step of a blank, which is the same stack with a layer of HfO₂, less this stack's.", "check_against_measurements": "This method missed its check: for six elements, differences between mean shifts were 0.32 V off, where 0.25 was allowed and predicting no change gives 0.44. That supports a large change's direction, and not its size. The other quantities are unchecked. Measured with Al alone, in other stacks: +40 mV for each 10¹⁴/cm² (Suarez-Segovia et al., IEEE Electron Device Letters), and +0.12 V for 0.56 nm of its oxide (Zheng et al., IEEE Transactions on Electron Devices, 2022). No measured shift was compared for Zr.", "limits": "There is no silicon channel, gate metal or fixed charge, and the layer was put at the interface by hand. The potentials have no explicit long-range electrostatics. PET-MAD's energies favour large dipoles more than r²SCAN's do, so it probably exaggerates differences between layers. The slab's free faces can set its gap. The melt's height is fixed by an assumed volume for each oxide, which the added thickness mostly repeats.", "note": "This is one small glass. Its step scatters from glass to glass by 0.6 to 1.2 V, depending on the layer, so only the mean of many is a prediction. A state's shares are as the DFT code divides it among the atoms, and another division would give other shares.", "zero_of_the_shifts": "The blank only adds HfO₂ to HfO₂, which should shift nothing, yet its vacuum step lies 0.26 ± 0.05 V from that of the stack with no layer, for an unknown cause. So the zero of these shifts is unsure by about that much, and those from the blank were mostly more negative than the measured ones. This layer's mean shift is negative from the blank and positive from the stack with no layer, so the calculation doesn't show which way it moves a threshold.", "threshold_shift_of_all_cells_V": {"mean": -0.049, "standard_error": 0.066, "cells": 128, "mean_from_the_stack_with_no_layer": 0.216}, "r2SCAN": {"vacuum_step_hafnia_less_silica_eV": -1.75, "slab_gap_eV": 4.147, "highest_filled_state_shares": {"O": 0.95, "Si": 0.02, "Hf": 0.02, "Zr": 0.01, "Al": 0.0}, "lowest_empty_state_shares": {"O": 0.4, "Si": 0.0, "Hf": 0.6, "Zr": 0.01, "Al": 0.0}, "threshold_shift_V": 0.834, "largest_force_left_eV_per_angstrom": 0.042, "dopants": {"Al": {"effective_coordination_number": 4.8, "oxygen_bond_angstrom": 1.831, "share_of_its_oxygens_on_Si": 0.2, "share_of_its_oxygens_on_Hf": 0.8}, "Zr": {"effective_coordination_number": 4.62, "oxygen_bond_angstrom": 2.034, "share_of_its_oxygens_on_Si": 0.44, "share_of_its_oxygens_on_Hf": 0.48}}, "Si_O_Si_bridges": 40, "oxygens_on_one_Si": 16, "O_O_bonds": 0}, "structure_from_the_learned_potentials": {"cell_angstrom": [10.5, 10.5, 30.0], "elements": "O O O O O O O O O O Si O O Si O Si O Si Si Si O O Si O Si Si O O O O O O O O O Si Si Si Si O O O O Si Si Si Si O O O O O O Si O Si Si Si O Si Si O O O Si O O O O O O O O O Hf O O Hf O O O O Hf Hf O Hf Hf O O O O O O O Hf Hf Hf O O O Hf O O O O Hf O O O O O Hf Hf O O O O Hf O O O Hf Hf O O Hf Hf O O O Hf O Hf O O Hf Hf O Hf O Hf O O O Zr O O Zr Zr Zr O Zr O Al Al O O O O Zr O O O O O O O", "tags": "11111101011001100110110011000111111010000000110010101101010001010100000021221212222211112112111112211221111222121222221121212211222221111121221111111111111111111111111", "positions_angstrom": [[2.909, 6.068, 13.164], [5.184, 1.064, 14.949], [9.486, 10.056, 11.411], [1.501, 2.678, 11.992], [10.203, 3.003, 13.819], [1.685, 1.282, 14.33], [4.453, 9.65, 7.215], [9.726, 0.108, 14.167], [8.537, 1.467, 6.766], [9.028, 6.341, 11.485], [2.623, 6.21, 11.592], [7.376, 3.233, 5.453], [0.946, 4.693, 7.455], [6.666, 1.629, 15.535], [5.748, 0.114, 11.033], [6.876, 3.673, 9.377], [5.668, 2.308, 6.978], [5.195, 9.348, 11.865], [1.034, 3.623, 10.765], [7.638, 4.477, 6.494], [7.487, 4.675, 10.451], [6.971, 2.114, 9.854], [7.037, 1.801, 6.238], [3.736, 7.984, 9.274], [1.269, 2.69, 13.594], [10.39, 10.236, 10.051], [4.227, 7.091, 6.867], [0.634, 2.072, 7.046], [2.06, 8.692, 7.348], [8.869, 8.292, 13.403], [1.646, 5.093, 10.975], [4.06, 5.943, 10.842], [7.571, 2.53, 14.535], [9.929, 3.856, 10.756], [9.216, 5.082, 18.757], [10.15, 5.696, 7.479], [0.878, 7.524, 17.087], [1.544, 3.213, 7.784], [5.978, 0.838, 9.625], [6.539, 0.26, 5.861], [0.088, 8.867, 9.181], [5.784, 6.479, 8.844], [7.687, 3.846, 7.992], [4.573, 2.698, 8.104], [2.024, 9.195, 11.709], [4.844, 7.064, 10.008], [0.469, 8.68, 7.599], [9.09, 5.178, 6.354], [5.653, 8.009, 11.037], [5.279, 3.87, 9.019], [1.443, 10.32, 10.648], [10.352, 9.984, 6.823], [0.958, 9.175, 12.94], [9.843, 9.539, 12.975], [9.738, 0.863, 8.953], [8.875, 3.527, 14.603], [5.798, 6.813, 7.236], [9.052, 5.178, 10.403], [4.536, 1.378, 9.06], [9.944, 0.983, 7.353], [3.575, 8.362, 7.685], [0.198, 6.174, 16.553], [6.461, 5.6, 6.407], [7.255, 0.178, 15.931], [6.073, 9.755, 7.078], [8.54, 4.996, 14.037], [9.519, 5.755, 8.972], [6.605, 8.215, 6.926], [3.15, 3.108, 7.443], [6.627, 10.364, 8.494], [1.504, 2.949, 9.372], [10.481, 7.232, 7.081], [4.652, 1.47, 22.729], [2.477, 7.273, 17.181], [1.15, 8.191, 24.119], [1.147, 9.445, 22.536], [9.863, 1.066, 17.1], [6.399, 5.606, 23.019], [4.006, 9.012, 15.603], [1.152, 6.719, 22.731], [6.398, 4.232, 24.489], [8.146, 9.447, 22.536], [9.9, 5.608, 23.019], [4.652, 2.939, 24.121], [4.42, 5.37, 18.846], [1.224, 3.883, 20.419], [0.432, 0.212, 15.772], [9.999, 2.841, 20.696], [8.149, 6.722, 22.729], [4.554, 0.29, 18.744], [2.936, 2.822, 20.239], [1.153, 4.194, 22.539], [5.986, 6.151, 13.537], [6.493, 5.034, 20.816], [2.82, 6.616, 19.188], [1.048, 9.267, 20.476], [2.716, 1.364, 18.689], [2.902, 1.792, 24.547], [2.899, 4.233, 24.497], [3.477, 2.869, 17.353], [8.368, 4.089, 20.396], [9.895, 1.793, 24.546], [2.902, 7.043, 24.547], [5.453, 2.934, 19.21], [0.842, 2.716, 18.581], [5.214, 4.098, 17.251], [6.766, 5.228, 17.707], [6.399, 9.483, 24.494], [8.15, 1.475, 22.72], [4.65, 6.722, 22.727], [2.888, 0.114, 20.847], [9.897, 0.357, 23.02], [4.598, 4.15, 20.471], [6.398, 7.04, 24.546], [9.9, 7.043, 24.545], [4.656, 9.446, 22.534], [4.647, 4.194, 22.538], [2.899, 0.357, 23.019], [8.276, 7.538, 19.008], [1.098, 0.097, 18.984], [1.149, 1.47, 22.736], [4.536, 9.378, 20.308], [4.651, 8.191, 24.119], [9.84, 0.104, 20.866], [2.9, 9.484, 24.488], [8.15, 2.941, 24.115], [6.472, 1.201, 18.859], [8.097, 10.417, 18.879], [8.15, 4.199, 22.533], [6.404, 1.79, 24.544], [8.149, 8.191, 24.12], [9.898, 4.234, 24.49], [6.402, 0.354, 23.018], [2.888, 5.365, 20.928], [6.144, 7.977, 16.699], [8.08, 9.134, 20.429], [9.8, 1.286, 19.106], [6.241, 8.17, 20.348], [1.15, 2.943, 24.123], [4.428, 5.983, 16.172], [2.901, 5.605, 23.024], [9.895, 9.484, 24.491], [1.447, 5.149, 18.849], [6.372, 2.313, 16.992], [6.412, 6.992, 18.46], [0.65, 7.616, 18.771], [3.582, 9.526, 12.084], [5.856, 9.426, 15.197], [3.378, 2.022, 15.474], [0.004, 4.404, 17.438], [0.454, 8.824, 16.31], [7.926, 6.584, 13.093], [2.422, 3.581, 14.378], [4.17, 7.716, 16.733], [9.757, 6.73, 19.625], [5.992, 9.192, 13.248], [4.42, 7.945, 18.569], [2.007, 7.648, 11.202], [9.963, 5.457, 20.936], [4.383, 5.339, 14.301], [6.296, 0.23, 20.781], [9.868, 8.103, 20.811], [9.311, 3.615, 16.142], [8.037, 2.473, 19.254], [2.774, 8.111, 20.509], [4.909, 3.619, 15.248], [2.305, 0.772, 16.72]]}, "structure_after_r2SCAN": {"cell_angstrom": [10.5, 10.5, 30.0], "elements": "O O O O O O O O O O Si O O Si O Si O Si Si Si O O Si O Si Si O O O O O O O O O Si Si Si Si O O O O Si Si Si Si O O O O O O Si O Si Si Si O Si Si O O O Si O O O O O O O O O Hf O O Hf O O O O Hf Hf O Hf Hf O O O O O O O Hf Hf Hf O O O Hf O O O O Hf O O O O O Hf Hf O O O O Hf O O O Hf Hf O O Hf Hf O O O Hf O Hf O O Hf Hf O Hf O Hf O O O Zr O O Zr Zr Zr O Zr O Al Al O O O O Zr O O O O O O O", "tags": "11111101011001100110110011000111111010000000110010101101010001010100000021221212222211112112111112211221111222121222221121212211222221111121221111111111111111111111111", "positions_angstrom": [[2.816, 6.267, 13.122], [5.38, 1.436, 14.912], [9.558, 10.17, 11.407], [1.566, 2.879, 11.996], [10.404, 3.402, 13.961], [1.852, 1.614, 14.329], [4.453, 9.65, 7.215], [9.869, 0.417, 14.097], [8.537, 1.467, 6.766], [8.915, 6.513, 11.392], [2.588, 6.327, 11.538], [7.376, 3.233, 5.453], [0.946, 4.693, 7.455], [6.843, 2.004, 15.525], [5.774, 0.142, 11.045], [6.876, 3.673, 9.377], [5.668, 2.308, 6.978], [5.246, 9.365, 11.863], [1.047, 3.733, 10.724], [7.638, 4.477, 6.494], [7.484, 4.676, 10.451], [6.971, 2.115, 9.848], [7.037, 1.801, 6.238], [3.736, 7.984, 9.274], [1.425, 3.012, 13.594], [10.429, 10.262, 10.028], [4.227, 7.091, 6.867], [0.634, 2.072, 7.046], [2.06, 8.692, 7.348], [8.933, 8.548, 13.434], [1.659, 5.212, 10.842], [4.068, 6.022, 10.888], [7.764, 2.887, 14.529], [9.944, 3.972, 10.82], [9.34, 5.678, 18.722], [10.15, 5.696, 7.479], [1.001, 8.039, 17.044], [1.544, 3.213, 7.784], [5.978, 0.838, 9.625], [6.539, 0.26, 5.861], [0.088, 8.867, 9.181], [5.784, 6.479, 8.844], [7.687, 3.846, 7.992], [4.573, 2.698, 8.104], [2.06, 9.275, 11.672], [4.866, 7.094, 10.009], [0.469, 8.68, 7.599], [9.09, 5.178, 6.354], [5.717, 8.043, 11.012], [5.279, 3.87, 9.019], [1.495, 10.379, 10.585], [10.352, 9.984, 6.823], [1.043, 9.339, 12.94], [9.943, 9.756, 12.985], [9.738, 0.863, 8.953], [9.002, 3.955, 14.605], [5.798, 6.813, 7.236], [9.018, 5.252, 10.415], [4.536, 1.378, 9.06], [9.944, 0.983, 7.353], [3.575, 8.362, 7.685], [0.348, 6.69, 16.479], [6.461, 5.6, 6.407], [7.441, 0.554, 15.904], [6.073, 9.755, 7.078], [8.61, 5.354, 13.924], [9.519, 5.755, 8.972], [6.605, 8.215, 6.926], [3.15, 3.108, 7.443], [6.627, 10.364, 8.494], [1.504, 2.949, 9.372], [10.481, 7.232, 7.081], [4.754, 2.105, 22.686], [2.603, 7.829, 17.137], [1.251, 8.826, 24.076], [1.249, 10.08, 22.493], [9.974, 1.645, 17.048], [6.5, 6.241, 22.976], [4.203, 9.486, 15.578], [1.254, 7.354, 22.688], [6.5, 4.867, 24.446], [8.248, 10.082, 22.493], [10.001, 6.243, 22.976], [4.753, 3.574, 24.078], [4.494, 5.893, 18.78], [1.328, 4.488, 20.377], [0.514, 0.701, 15.743], [10.101, 3.465, 20.652], [8.251, 7.357, 22.686], [4.669, 0.835, 18.728], [3.037, 3.429, 20.207], [1.254, 4.828, 22.496], [5.968, 6.357, 13.456], [6.591, 5.684, 20.738], [2.922, 7.195, 19.152], [1.143, 9.864, 20.447], [2.817, 1.916, 18.688], [3.003, 2.427, 24.504], [3.001, 4.868, 24.454], [3.628, 3.311, 17.32], [8.473, 4.697, 20.338], [9.996, 2.428, 24.503], [3.003, 7.678, 24.504], [5.561, 3.488, 19.201], [0.95, 3.294, 18.55], [5.319, 4.584, 17.196], [6.861, 5.701, 17.714], [6.5, 10.118, 24.451], [8.252, 2.11, 22.677], [4.751, 7.356, 22.684], [2.991, 0.732, 20.798], [9.999, 0.992, 22.977], [4.695, 4.736, 20.421], [6.5, 7.676, 24.503], [10.001, 7.678, 24.502], [4.757, 10.081, 22.491], [4.748, 4.829, 22.495], [3.001, 0.992, 22.976], [8.356, 8.096, 19.013], [1.176, 0.68, 18.966], [1.25, 2.105, 22.693], [4.64, 9.953, 20.277], [4.753, 8.826, 24.076], [9.934, 0.716, 20.834], [3.001, 10.119, 24.445], [8.251, 3.576, 24.072], [6.578, 1.77, 18.853], [8.207, 10.994, 18.845], [8.251, 4.834, 22.49], [6.506, 2.425, 24.5], [8.25, 8.826, 24.077], [10.0, 4.87, 24.447], [6.503, 0.989, 22.975], [2.995, 5.986, 20.888], [6.266, 8.34, 16.662], [8.177, 9.726, 20.399], [9.894, 1.874, 19.057], [6.336, 8.772, 20.342], [1.251, 3.578, 24.08], [4.479, 6.392, 16.107], [3.002, 6.24, 22.98], [9.996, 10.119, 24.448], [1.567, 5.718, 18.794], [6.501, 2.738, 16.955], [6.512, 7.454, 18.501], [0.76, 8.157, 18.722], [3.634, 9.512, 12.058], [6.066, 9.772, 15.164], [3.562, 2.356, 15.469], [0.098, 4.955, 17.396], [0.531, 9.342, 16.305], [7.879, 6.913, 13.008], [2.625, 3.892, 14.313], [4.314, 8.147, 16.676], [9.86, 7.327, 19.587], [6.081, 9.241, 13.235], [4.557, 8.441, 18.528], [1.953, 7.749, 11.133], [10.066, 6.078, 20.9], [4.354, 5.636, 14.25], [6.415, 0.827, 20.767], [9.976, 8.707, 20.769], [9.337, 4.192, 16.154], [8.129, 3.057, 19.243], [2.877, 8.725, 20.451], [5.03, 3.998, 15.235], [2.398, 1.245, 16.74]]}, "run_times": ["melt and quench of 2 cells with the learned potential PET-MAD, 64 runs (167 atoms): 2,811 to 7,148 s each on 4 vCPUs (AMD EPYC, Intel Xeon).", "r²SCAN relaxation, 128 runs (167 atoms): 130 to 963 s each on 16 vCPUs (AMD EPYC, Intel Xeon).", "HSE06 single point, 4 runs (167 atoms): 444 to 1,041 s each on 16 vCPUs (AMD EPYC, Intel Xeon)."]}